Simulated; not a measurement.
{"formula": "V2CSb", "space_group": "R-3m", "property": "Mössbauer parameters", "of": {"nucleus": "121Sb"}, "method": {"name": "r²SCAN", "program": "dft", "known_error": "In our tests its isomer shifts missed 16 measured ones by 0.5 mm/s on average, and its quadrupole couplings missed 83 measured ones of various elements, three of them Sb's, by 10% in the median."}, "notes": ["The parameters are for atoms at rest. Velocities are for the γ ray of 37.13 keV. The coupling is eQVzz, for the ground level's tabulated quadrupole moment Q of −543 mb (Stone, IAEA, INDC(NDS)-0833, 2021).", "The hyperfine field rests on the calculated magnetic order, leaves out its orbital and dipolar parts, and isn't given as a value. At Sb in Pd₂MnSb it was 15% too large (Phys. Rev. C 13, OSTI 7362589).", "The isomer shift is against InSb, from the density at the nucleus by a straight line that is fitted to the measured shifts of 16 sites. In our tests that line put InSb itself at +0.47 mm/s, and not at zero. How well it ranks similar crystals hasn't been tested.", "Spin–orbit coupling is left out, which can move the gradients at and beside Sb. In our tests it moved some heavy elements' by next to nothing, and Bi's in Bi₂Se₃ by over half.", "The gradients are those of the magnetic state, whose order, uneven filling of the orbitals or slight distortion can give a site a gradient or an asymmetry that the structure's symmetry forbids.", "The remaining notes are on the crystal's structure and ground state.", "r²SCAN can give a metal moments that are too large, or that the real one lacks, and can choose the wrong order."], "values": {"sites": {"Sb": {"isomer_shift_mm_per_s": -0.19, "quadrupole_coupling_mm_per_s": 11.03, "Vzz_1e21_V_per_m2": -25.2, "asymmetry": 0, "Vzz_axis": "along c", "contact_hyperfine_field_T": null}}}, "structure": {"cell": {"a": 3.164, "c": 19.078}, "sites": [["V", "6c", 0, 0, 0.2836], ["C", "3a", 0, 0, 0], ["Sb", "3b", 0, 0, 0.5]], "relaxed_in": "r²SCAN", "starting_structure": "a calculated one from the Alexandria database"}, "ground_state": {"method": "r²SCAN", "program": "dft", "energy_above_hull_meV_per_atom": 96, "magnetic_order": "antiferromagnetic"}, "notes_on_the_results": {"notes": ["At Sb the calculation gives a contact hyperfine field of size 17.8 T.", "By Löwdin's projections, Sb's valence shell holds 1.66 s and 3.50 p electrons, of which the p orbital along the axis of Vzz holds 1.36 electrons, and the two across it 1.07 each on average. These counts move charge from anions to cations, so they compare only between sites with like neighbours, and to about 0.03 electron. In our tests such counts followed large changes of a gradient, but not always those of about 10%. In a few test crystals an s electron was worth about −19 mm/s of shift, and a p electron +1."]}, "run_times": {"this_property": ["r²SCAN single point with electric field gradients, 2 runs (8 atoms, spin-polarised): 21 s (1,600 k-points) and 76 s (4,563 k-points) on 16 vCPUs (AMD EPYC).", "r²SCAN single point (8 atoms, 1,024 k-points, spin-polarised): 14 s on 16 vCPUs (AMD EPYC).", "Together these used 30 vCPU-minutes."]}}